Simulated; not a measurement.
{"formula": "Na2YGaI6", "space_group": "R3", "property": "relaxed structure and formation energy", "method": {"name": "r²SCAN+rVV10", "program": "our DFT code"}, "notes": ["A learned potential took the relaxation's first steps, and DFT finished it. No distortion of lower symmetry was looked for, except any that an order of spins or orbitals brings, so the crystal may be unstable against one.", "The values with spin–orbit coupling rest on a further run, with no atom moved. All the others leave it out. In our tests on six compounds, our DFT code and VASP differed by 0.01 eV per atom on average in the coupling's effect on the formation energy.", "The hull is built from a list of measured and predicted phases of these elements, in the same method. Most of those were relaxed by a learned potential and then loosely by DFT, which in a few left the potential's cell as it was.", "In our tests the cohesive energies of 22 transition metals missed by 0.4 eV per atom on average, and a compound carries its elements' errors in proportion.", "A label such as Na1 counts that element's sites, in the structure's order.", "Our list of phases has no other structure of this formula, so none was compared.", "The gap of a halide in r²SCAN+rVV10 is typically 25 to 35% too narrow, by our tests."], "structure": {"cell": {"a": 7.831, "c": 21.648}, "sites": [["Na", "3a", 0, 0, 0], ["Na", "3a", 0, 0, 0.4904], ["Y", "3a", 0, 0, 0.6763], ["Ga", "3a", 0, 0, 0.1842], ["I", "9b", 0.0075, 0.695, 0.5904], ["I", "9b", 0.0059, 0.3519, 0.4199]], "relaxed_in": "r²SCAN+rVV10", "before_relaxation": {"source": "a calculated one from the Alexandria database", "space_group": "R3", "cell": {"a": 8.036, "c": 21.929}, "sites": [["Na", "3a", 0, 0, 0], ["Na", "3a", 0, 0, 0.4904], ["Y", "3a", 0, 0, 0.6799], ["Ga", "3a", 0, 0, 0.188], ["I", "9b", 0.0032, 0.7, 0.5942], ["I", "9b", 0.0068, 0.3606, 0.4227]]}}, "values": {"formation_energy_eV_per_atom": -1.266, "energy_above_hull_meV_per_atom": 54, "cohesive_energy_eV_per_atom": 3.1, "band_gap_eV": 2.81, "gap_is_direct": false, "least_direct_gap_eV": 2.92, "density_g_per_cm3": 4.19, "volume_Å3_per_atom": 38.32, "magnetic_order": "none", "formation_energy_with_spin_orbit_eV_per_atom": -1.25, "band_gap_with_spin_orbit_eV": 2.71, "least_direct_gap_with_spin_orbit_eV": 2.84, "dimensions_of_bonding": 3, "is_polar": true, "nearest_neighbours_Å": {"Y–I": 3.02, "Na–I": 3.13, "Ga–I": 3.17}, "neighbours": {"Na1": "6 I (3 at 3.14 and 3 at 3.19 Å) [NaI₆ octahedron, angles 84 to 95°]", "Na2": "6 I (3 at 3.13 and 3 at 3.25 Å) [NaI₆ octahedron, angles 80 to 98°]", "Y": "6 I (3 at 3.02 and 3 at 3.05 Å) [YI₆ octahedron]", "Ga": "6 I (3 at 3.17 and 3 at 3.34 Å) [GaI₆ octahedron, angles 84 to 97°]", "I1": "1 Y at 3.05 Å, 2 Na at 3.14 and 3.25 Å and 1 Ga at 3.17 Å", "I2": "1 Y at 3.02 Å, 2 Na at 3.13 and 3.19 Å and 1 Ga at 3.34 Å"}, "shortest_distances_of_other_pairs_Å": {"Na–Ga": 3.99}, "lowest_mixture_of_other_formulas": [{"formula": "YI3", "space_group": "R-3", "share_of_atoms": 0.4, "formation_energy_eV_per_atom": -1.624, "structure_is_from": "the Materials Project"}, {"formula": "NaI", "space_group": "Fm-3m", "share_of_atoms": 0.3, "formation_energy_eV_per_atom": -1.472, "structure_is_from": "the Materials Project"}, {"formula": "NaGaI3", "space_group": "P2_1/m", "share_of_atoms": 0.25, "formation_energy_eV_per_atom": -0.915, "structure_is_by_analogy": true}, {"formula": "Ga", "share_of_atoms": 0.05}], "energy_above_that_mixture_meV_per_atom": 54}, "notes_on_the_results": {"notes": ["Through its 6 I, Na1 shares a face with 1 Ga, edges with 3 Y, and corners with 6 Na (Na–I–Na 127 to 136°) and 3 Ga. Through its 6 I, Na2 shares a face with 1 Y, edges with 3 Ga, and corners with 6 Na (Na–I–Na 127 to 136°) and 3 Y. Through its 6 I, Y shares a face with 1 Na, edges with 3 Na, and corners with 3 Na and 6 Ga. Through its 6 I, Ga shares a face with 1 Na, edges with 3 Na, and corners with 3 Na and 6 Y.", "The formation energy is relative to bcc Na, hcp Y (ferromagnetic in r²SCAN+rVV10, unlike the real metal; the moments lower that metal by about 40 meV per Y atom), α-Ga and solid I₂.", "No moments survive from a start with parallel spins.", "The band gap is indirect, from a point near k = (0.26, −0.03, 0.25) to the zone-boundary point k = (0.5, 0, 0.5). At their nearest, the two edges' k-points lie 0.24 Å⁻¹ apart. The least direct gap lies at the zone-boundary point k = (0.5, 0, 0.5). Here k is in the reciprocal axes of the conventional cell."], "on_the_method": {"known_error": "On compounds with a large volume per atom in our tests, it missed measured formation enthalpies by 0.06 eV per atom and volumes by 1.7% on average. Its competing phases and elements may have used any of our builds. Put on one zero, their energies agreed within 0.13 meV per atom in nine of ten, but about one magnetic run in fifty ended in another state."}}, "run_times": {"relaxation_and_ground_state": ["The learned potential PET-MAD, first guess at the structure, which DFT may not use (10 atoms): 15 s on 4 vCPUs (AMD EPYC).", "Our DFT code, r²SCAN+rVV10 single point, 2 runs (10 atoms): 8 s (16 k-points) and 15 s (3×3×3 k-mesh, spin-polarised) on 4 vCPUs (Intel Xeon).", "Our DFT code, r²SCAN+rVV10 relaxation (10 atoms, 3×3×3 k-mesh, 5 steps): 27 s on 4 vCPUs (Intel Xeon).", "Our DFT code, r²SCAN+rVV10 relaxation (10 atoms, 100 k-points, 2 steps): 13 s on 16 vCPUs (Intel Xeon).", "Our DFT code, r²SCAN+rVV10 single point with band energies, 3 runs (10 atoms, 3×3×3 k-mesh): from 16 s (bands at 54 k-points) to 26 s (bands at 82 k-points) on 16 vCPUs (Intel Xeon), summing to 65 s.", "Our DFT code, r²SCAN+rVV10 single point with band energies (10 atoms, 3×3×3 k-mesh, bands at 13 k-points): 18 s on 4 vCPUs (Intel Xeon).", "Our DFT code, r²SCAN+rVV10+SOC single point with band energies (10 atoms, 16 k-points, bands at 11 k-points): 18 s on 16 vCPUs (Intel Xeon).", "Together these used 31 vCPU-minutes."]}}